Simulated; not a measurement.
{"formula": "W6Fe6C", "space_group": "Fd-3m", "property": "plasma frequency and Fermi velocity", "method": {"name": "r²SCAN", "program": "The DFT code and BoltzTraP2 26.3.1", "known_error": "In our tests on 28 metals, its plasma frequencies missed the measured ones by 13% in the median and were mostly too high, most of all in the magnets Fe and FeSn, at 1.7 and 2.6 times the measured."}, "notes": ["BoltzTraP2 interpolated the bands from 35 irreducible k-points. The sums over the Fermi surface are at 300 K, without spin–orbit coupling. The plasma frequency is Drude's, unscreened. All electrons are taken to have one mean free path λ, which isn't calculated. Correlations that make electrons heavier are left out.", "These are the figures of the magnetic order that is given, and can change much with that order.", "The remaining notes are on the crystal's structure and ground state.", "r²SCAN puts the magnetic metals Cr, Fe and Co too low in energy beside many of their compounds, so one that has been made can seem unstable, most of all where that element is among its competing phases.", "r²SCAN can give a metal moments that are too large, or that the real one lacks, and can choose the wrong order."], "values": {"plasma_frequency_eV": 2.21, "rms_fermi_velocity_1e5_m_per_s": 2.03, "resistivity_times_mean_free_path_1e-16_ohm_m2": 22.7, "spin_polarisation_of_current_percent": 6}, "structure": {"origin_choice": 2, "cell": {"a": 11.018}, "sites": [["W", "48f", 0.4301, 0.125, 0.125], ["Fe", "16c", 0, 0, 0], ["Fe", "32e", 0.2065, 0.2065, 0.2065], ["C", "8b", 0.375, 0.375, 0.375]], "relaxed_in": "r²SCAN", "starting_structure": "a measured one from the Crystallography Open Database"}, "ground_state": {"method": "r²SCAN", "program": "dft", "energy_above_hull_meV_per_atom": 76, "magnetic_order": "ferromagnetic"}, "notes_on_the_results": {"notes": ["The mean plasma frequency is 1.61 eV for the majority spin and 1.51 eV for the minority spin, which add in squares. In these sums the two spins have 0.36 and 0.22 states per eV and atom, with root-mean-square velocities of 1.87 and 2.27 × 10⁵ m/s. With one relaxation time, the current's spin polarisation is 6%, in favour of the majority spin."]}, "run_times": {"this_property": ["r²SCAN single point with band energies, 4 runs (26 atoms, 7×7×7 k-mesh, spin-polarised): from 26 s (bands at 16 k-points) to 73 s (bands at 160 k-points) on 16 vCPUs (AMD EPYC), summing to 3.4 min.", "BoltzTraP2, band interpolation and Boltzmann transport, 2 runs (26 atoms, 28 bands): 7 s (16 irreducible k-points) and 7 s (35 irreducible k-points) on 4 vCPUs (Intel Xeon).", "Together these used 55 vCPU-minutes."]}}